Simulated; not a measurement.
{"formula": "K4LiNp3O12", "space_group": "Im-3m", "property": "magnetic ground state among collinear orders", "method": {"name": "r²SCAN", "program": "dft", "known_error": "On compounds of Ce, Yb and the actinides in our tests, it told rightly whether a magnet has a net moment or is an antiferromagnet in 29 of 41, and gave moments to 30 of 43 that have no magnetic order."}, "notes": ["The moments are spins alone, and a site's is that within a sphere whose radius is about 0.4 of its atom's shortest bond.", "A label such as O2 counts that element's sites, in the structure's order.", "The values with spin–orbit coupling rest on a further run, with no atom moved and the spins started along c. All the others leave it out. A small change in an actinide's spin doesn't show that the coupling matters little.", "A partly filled 5f shell has several states in r²SCAN, and a calculation can end in one that is up to 0.1 eV per atom above the lowest, with another gap and another ranking of the magnetic orders.", "The moments on neptunium are the spins alone, without the orbital moment, which opposes the spin and is usually as large or larger. The real moments on neptunium, and their order, may be quite different, or they may vanish.", "r²SCAN puts the filled 5f levels of neptunium too high and the empty ones too low, so the real gap may be much wider than r²SCAN's, as it was by 1.5 to 2 eV in our tests of three dioxides.", "With spin–orbit coupling a gap in r²SCAN is usually too narrow, so it needn't be nearer the real one than the gap without."], "caution": "Some of these results are doubtful; see the notes after them.", "values": {"magnetic_order": "antiferromagnetic", "kind_of_order_is_decided_in_this_method": true, "net_moment_μB_per_formula_unit": 0.0, "site_moments_μB": {"Np": [0.91, -0.91, 0.0], "O2": [0.04, -0.04, 0.0]}, "with_spin_orbit": {"sizes_of_spin_moments_μB": {"Np": {"from": 0.0, "to": 0.86}}}, "without_it_on_the_same_k_points": {"sizes_of_spin_moments_μB": {"Np": {"from": 0.0, "to": 0.91}}}, "list_of_orders": [{"order": "the ground state's order (spins opposed in all of the Np–Np pairs at 4.25 Å and all at 6.01 Å)", "energy_meV_per_magnetic_atom": -7.8}, {"order": "spins opposed in all of the Np–Np pairs at 4.25 Å and none at 6.01 Å", "energy_meV_per_magnetic_atom": -7.5}, {"order": "parallel spins", "energy_meV_per_magnetic_atom": 0}, {"order": "spins opposed in none of the Np–Np pairs at 4.25 Å and all at 6.01 Å", "energy_meV_per_magnetic_atom": 0.0}]}, "structure": {"cell": {"a": 8.5}, "sites": [["K", "8c", 0.25, 0.25, 0.25], ["Li", "2a", 0, 0, 0], ["Np", "6b", 0, 0.5, 0.5], ["O", "12d", 0.25, 0, 0.5], ["O", "12e", 0.2785, 0, 0]], "relaxed_in": "r²SCAN", "starting_structure": "a calculated one from the Alexandria database"}, "ground_state": {"method": "r²SCAN", "program": "dft", "energy_above_hull_meV_per_atom": 3}, "notes_on_the_results": {"notes": ["By their coarse meshes of k-points, the list's energies can be several meV off.", "Spins are opposed in all of the Np–Np pairs at 4.25 Å and in all at 6.01 Å. The spins form alternating (110) layers, 3.0 Å apart. The pairs that O bridges at over 140° are Np–O–Np at 4.25 Å (180°), all opposed.", "This is the lowest state found from 19 collinear starts. The list's distances and energies, per magnetic atom, are from rougher runs with fewer k-points, on one structure close to the final one. With the two compared states relaxed and with the full k-points, this state lies 7.8 meV per magnetic atom below parallel spins. The atoms that count as magnetic here are 2/3 of the Np.", "The starting structure's symmetry leaves electrons in a partly filled degenerate level, so strains that split it were tried too, and led to this state. Parallel spins weren't found with the same distortion, so the small difference between the two may hold more than a coupling of the spins.", "Spin–orbit coupling, which the search of orders leaves out, splits an f shell's levels by itself, so the real crystal may gain nothing by distorting.", "A distortion to a lower symmetry shifts atoms by up to 0.06 Å, which is averaged out in the structure that is given. Before that averaging, 1/3 of Np has 6 O (2 at 1.88 and 4 at 2.07 Å) and 2/3 has 6 O (2 at 1.88, 2 at 2.12 and 2 at 2.18 Å)."]}}